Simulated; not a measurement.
{"formula": "AlPO4", "space_group": "P2/c", "property": "dielectric response", "method": {"name": "r²SCAN perturbation theory, at 0 K", "program": "dft", "known_error": "In our tests against measurements, in r²SCAN, electronic permittivities of main-group and closed-shell compounds were typically 4% too high (65 crystals), and static ones under 20 were 4% off (85, mostly measured at room temperature)."}, "notes": ["The indices and the reflectance, at normal incidence, hold well below the gap and above the vibrations, and the polarisability is by Clausius and Mossotti's relation. A single permittivity is a mean over directions, and the single index and the reflectance follow from the mean electronic permittivity. The principal indices are listed lowest first, and the birefringence is their spread.", "Tensors have x along a and y in the plane of a and b, and a Born tensor is that of the atom at its site's listed position, with a row for each direction of the field. An element's sites are numbered in the structure's order.", "The listed frequencies are harmonic, at Γ and transverse, with each degenerate set given once. Stability away from Γ wasn't calculated.", "The remaining notes are on the crystal's structure and ground state.", "The gap in r²SCAN is typically 20 to 30% too narrow, by our tests."], "structure": {"cell": {"a": 10.88, "b": 4.872, "c": 8.74, "beta": 90.26}, "sites": [["Al", "2e", 0, 0.0372, 0.25], ["Al", "4g", 0.3342, 0.2446, 0.9844], ["P", "2f", 0.5, 0.4623, 0.25], ["P", "4g", 0.1668, 0.2605, 0.5154], ["O", "4g", 0.0689, 0.2374, 0.3904], ["O", "4g", 0.1145, 0.1649, 0.6683], ["O", "4g", 0.205, 0.4395, 0.0307], ["O", "4g", 0.2809, 0.0916, 0.4731], ["O", "4g", 0.3977, 0.3546, 0.8127], ["O", "4g", 0.4473, 0.2777, 0.1247]], "relaxed_in": "r²SCAN", "starting_structure": "a measured one from the Crystallography Open Database"}, "values": {"static_permittivity": 4.5, "electronic_permittivity": 2.33, "ionic_permittivity": 2.18, "refractive_index": 1.53, "principal_refractive_indices": [1.519, 1.526, 1.531], "birefringence": 0.011, "reflectance_below_the_gap": 0.043, "electronic_polarisability_Å3_per_formula_unit": 5.65, "static_permittivity_tensor": [[4.53, 0, -0.03], [0, 4.38, 0], [-0.03, 0, 4.6]], "electronic_permittivity_tensor": [[2.34, 0, 0], [0, 2.31, 0], [0, 0, 2.33]], "born_charges_e": [{"site": "Al1", "mean": 2.91, "tensor": [[2.97, 0, 0.21], [0, 2.5, 0], [-0.27, 0, 3.25]]}, {"site": "Al2", "mean": 2.89, "tensor": [[2.93, 0.35, -0.13], [0.05, 2.98, 0.08], [0.13, -0.09, 2.74]]}, {"site": "P1", "mean": 3.51, "tensor": [[3.61, 0, 0.19], [0, 3.05, 0], [-0.25, 0, 3.88]]}, {"site": "P2", "mean": 3.56, "tensor": [[3.66, 0.32, -0.08], [0, 3.57, 0.11], [0.1, -0.08, 3.43]]}, {"site": "O1", "mean": -1.62, "tensor": [[-1.74, -0.3, -0.78], [-0.21, -1.16, -0.29], [-0.74, -0.33, -1.97]]}, {"site": "O2", "mean": -1.61, "tensor": [[-1.55, -0.43, 0.59], [-0.35, -1.26, 0.38], [0.63, 0.51, -2.03]]}, {"site": "O3", "mean": -1.59, "tensor": [[-1.51, 0.62, 0.08], [0.58, -2.26, 0], [0.02, 0.01, -0.99]]}, {"site": "O4", "mean": -1.62, "tensor": [[-1.83, 0.72, 0.19], [0.69, -2.02, -0.13], [0.15, -0.11, -1.02]]}, {"site": "O5", "mean": -1.6, "tensor": [[-1.73, -0.56, 0.56], [-0.49, -1.33, 0.35], [0.59, 0.48, -1.72]]}, {"site": "O6", "mean": -1.61, "tensor": [[-1.54, -0.35, -0.63], [-0.28, -1.29, -0.47], [-0.63, -0.52, -2.0]]}], "infrared_active_frequencies_cm-1": [72, 111, 122, 137, 160, 160, 178, 196, 209, 217, 226, 246, 256, 266, 317, 338, 353, 363, 392, 405, 417, 429, 438, 453, 466, 480, 500, 533, 564, 573, 639, 647, 648, 684, 709, 724, 728, 739, 748, 1085, 1085, 1097, 1104, 1108, 1109, 1127, 1133, 1138, 1186, 1229, 1243], "permittivity_that_each_adds": [0.03, 0.03, 0.08, 0.0, 0.03, 0.06, 0.0, 0.05, 0.02, 0.01, 0.01, 0.03, 0.11, 0.0, 0.02, 0.03, 0.02, 0.04, 0.1, 0.0, 0.0, 0.06, 0.02, 0.26, 0.11, 0.06, 0.1, 0.2, 0.01, 0.0, 0.0, 0.0, 0.01, 0.05, 0.03, 0.01, 0.01, 0.01, 0.0, 0.07, 0.1, 0.09, 0.08, 0.01, 0.1, 0.0, 0.04, 0.01, 0.04, 0.0, 0.0], "other_optical_frequencies_cm-1": [62, 77, 96, 110, 111, 116, 128, 132, 141, 154, 180, 189, 196, 223, 234, 239, 289, 344, 358, 359, 378, 387, 428, 428, 440, 442, 445, 469, 472, 483, 491, 538, 554, 647, 649, 706, 713, 728, 736, 748, 749, 764, 1087, 1092, 1104, 1104, 1109, 1113, 1116, 1123, 1132, 1133, 1216, 1226], "highest_polar_longitudinal_frequency_cm-1": 1261}, "measured": ["Measured on AlPO4 (P3221): electronic permittivity 2.32 (in the basal plane, optical value quoted from Weber's handbook).", "Measured on AlPO4 (berlinite, P3121): refractive index 1.524 (mean of ordinary and extraordinary indices, wavelength not clearly stated).", "Measured on AlPO4 (berlinite): refractive index 1.529 (at 589 nm, single tabulated index).", "Measured on AlPO4 (phase not stated): static permittivity 3 (microwave dielectric ceramic)."], "ground_state": {"method": "r²SCAN", "program": "dft", "energy_above_hull_meV_per_atom": 0, "magnetic_order": "none"}, "notes_on_the_results": {"notes": ["Of the 2.18 that the ions add to the mean permittivity, 0.26 comes from the vibration at 453 cm⁻¹ (kinetic energy 69% O and 21% Al) and 0.20 from that at 533 cm⁻¹ (71% O and 24% Al). The lowest vibration that adds 0.1 or more is at 256 cm⁻¹ (87% O and 11% Al), and adds 0.11. The polar vibrations' mean frequency, weighted by what each adds and taken over inverse squares, is 330 cm⁻¹. That leaves out those under 122 cm⁻¹, which together add only 0.06.", "The lowest optical vibration's kinetic energy is 69% O, 16% P and 15% Al, and the highest one's 68% O and 32% P.", "The structure's symmetry forbids piezoelectricity."]}, "run_times": {"this_property": ["r²SCAN DFPT Γ-point phonons, permittivity and Born charges with their ground state (36 atoms, 24 k-points, further k-points of its own for the field's response): 68 s on 16 vCPUs (AMD EPYC)."]}}